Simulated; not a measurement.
{"formula": "Ca3Co2O6", "space_group": "C2/c", "property": "band gap", "method": {"name": "HSE06, without phonons or spin–orbit coupling", "program": "dft", "known_error": "In our tests on 44 magnetic insulators of 3d metals, HSE06 missed the measured gap, mostly an edge of absorption, by 0.7 eV on average, and was usually too wide."}, "notes": ["Whether the gap is direct is judged in the zone of the magnetic cell, which is twice as large as the crystal's primitive cell and folds its bands.", "Excitations within a partly filled d shell can absorb light far below this gap.", "The remaining notes are on the crystal's structure and ground state.", "r²SCAN+U can choose the wrong magnetic order, or give one to a crystal that really has none.", "With a U, an order of the d orbitals can distort a crystal far more than it really does."], "values": {"band_gap_eV": 2.67, "gap_type": "direct", "least_direct_gap_eV": 2.67, "sizes_of_the_largest_moments_within_atomic_spheres_μB": {"Co": 3.03, "O": 0.15}}, "measured": ["Measured on Ca3Co2O6 (R-3c): band gap 1.35 eV (film, UV-visible absorption).", "Measured on Ca3Co2O6 (R-3c): band gap 1.55 eV (film, 100 nm, optical absorption).", "Measured on Ca3Co2O6 (rhombohedral, R-3c): ordered moment 5.1 μB (single crystal, for Co, single-crystal magnetization).", "Measured on Ca3Co2O6 (trigonal, R-3c): ordered moment 5.25 μB (single crystal, for Co, magnetometry).", "Measured on Ca3Co2O6 (R-3c): ordered moment 5.3 μB (for Co, CoII site, long-period incommensurate structure, moments along c, neutron diffraction)."], "structure": {"cell": {"a": 8.659, "b": 9.025, "c": 6.297, "beta": 93.5}, "sites": [["Ca", "4e", 0, 0.1214, 0.25], ["Ca", "8f", 0.1809, 0.4363, 0.3822], ["Co", "4c", 0.25, 0.25, 0], ["Co", "4e", 0, 0.7567, 0.25], ["O", "8f", 0.0617, 0.3507, 0.0436], ["O", "8f", 0.1235, 0.085, 0.9117], ["O", "8f", 0.219, 0.3132, 0.7107]], "relaxed_in": "r²SCAN+U (U = 2.3 eV on Co)", "starting_structure": "a calculated one from the Materials Project"}, "ground_state": {"method": "r²SCAN+U", "program": "dft", "energy_above_hull_meV_per_atom": 30, "band_gap_eV": 1.5, "magnetic_order": "antiferromagnetic", "kind_of_order_is_decided_in_this_method": false}, "notes_on_the_results": {"notes": ["The remaining notes are on the crystal's structure and ground state.", "The crystal's relaxation began in space group R-3c with 22 atoms in the primitive cell, and didn't keep that symmetry."]}, "run_times": {"this_property": ["HSE06 single point with band energies (44 atoms, 16 k-points, bands at 1 k-point, spin-polarised): 1.9 min on 32 vCPUs (AMD EPYC)."]}}